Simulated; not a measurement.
{"formula": "NbVSnC", "space_group": "P-3m1", "property": "orbital make-up of the electronic states", "method": {"name": "r²SCAN, with Löwdin's projections of the states", "program": "our DFT code", "known_error": "In our tests on 61 crystals, our DFT code and VASP agreed within 0.05 eV on a centre and 1 point on a share nine times in ten, but another choice of orbitals often changes a share by 10 to 60% of itself, and typically moves a centre by 0.1 eV, or by 0.3 for an early metal's d and 0.7 for a metal's p."}, "notes": ["Our DFT code projects the states on free atoms' orbitals, made orthogonal by Löwdin's method, and our own script averages over energy, so counts and shares are approximate.", "A shell's centre is the mean energy of the middle 80% of its filled states, over all its element's atoms, and its marks are the means around their 10% and 90% points. Its count includes its share of the bonds, so a formally empty shell has one too.", "Energies are from the Fermi level, and states are counted down to −17 eV. A shell may have gaps between its marks, so its centre is a mean and needn't be a level. Weight in a distant band can pull a mark far out, and the centre too.", "Densities of states are of both spins, and are converged to about 5%, except beside narrow peaks and in dips. Those at the Fermi level are averaged over about 0.1 eV, so beside a steep edge they take in its tail.", "The rest of the states lies in shells that aren't named, such as most elements' outer s, or in no orbital, as between the atoms. Most metals' empty p shells aren't projected on, so their neighbours' counts and shares take in part of that weight.", "These states are calculated without spin–orbit coupling, which would split Sn 5p.", "The remaining notes are on the crystal's structure and ground state.", "r²SCAN puts grey tin, the reference for Sn, about 0.1 eV per atom too far below white tin, the metal (against the real difference in Mehl et al., arXiv:2010.07168). So a metal's formation energy can be about 0.1 eV too high for each Sn atom, as our fit to measured intermetallics also finds, with a wide scatter. That changes its energy above the hull only where elemental Sn is a competing phase."], "caution": "The crystal's structure or ground state is in some doubt; see the notes after the results.", "structure": {"cell": {"a": 3.193, "c": 13.36}, "sites": [["Nb", "2d", "1/3", "2/3", 0.0877], ["V", "2d", "1/3", "2/3", 0.43], ["Sn", "2d", "1/3", "2/3", 0.7361], ["C", "1a", 0, 0, 0], ["C", "1b", 0, 0, 0.5]], "relaxed_in": "r²SCAN", "starting_structure": "a calculated one, made by putting other elements into a structure from the Materials Project or the Crystallography Open Database and relaxing it with the learned potential PET-OMat"}, "values": {"filled_shells": {"Nb 4d": {"electrons_per_atom": 4.2, "centre_eV": -3.36, "lower_mark_eV": null, "upper_mark_eV": -0.6}, "V 3d": {"electrons_per_atom": 3.9, "centre_eV": -2.51, "lower_mark_eV": -6.1, "upper_mark_eV": -0.4}, "Sn 5s": {"electrons_per_atom": 1.4, "centre_eV": -7.92, "lower_mark_eV": -10.7, "upper_mark_eV": -3.4}, "Sn 5p": {"electrons_per_atom": 2.7, "centre_eV": -3.78, "lower_mark_eV": null, "upper_mark_eV": -1.4}, "C 2p": {"electrons_per_atom": 3.3, "centre_eV": -4.62, "lower_mark_eV": -5.9, "upper_mark_eV": -3.0}}, "states_at_the_fermi_level_per_eV_per_atom": 0.52, "mean_states_per_eV_per_atom_in_ranges_from_the_fermi_level": {"−1.5 to 0 eV": 0.46, "−0.3 to 0 eV": 0.51, "0 to 0.3 eV": 0.55, "0 to 1.5 eV": 0.76}, "shares_at_the_fermi_level_percent": {"V 3d": 48, "Nb 4d": 32, "Sn 5p": 10, "C 2p": 5, "Sn 5s": 2, "the rest": 3}, "states_at_the_fermi_level_per_eV_per_atom_of_its_element": {"Nb 4d": 0.67, "V 3d": 1.01, "Sn 5s": 0.041, "Sn 5p": 0.2, "C 2p": 0.098}}, "ground_state": {"method": "r²SCAN", "program": "our DFT code", "energy_above_hull_meV_per_atom": 34, "magnetic_order": "antiferromagnetic", "kind_of_order_is_decided_in_this_method": false}, "notes_on_the_results": {"notes": ["Part of Nb 4d lies far down, among the s bands, which pull its lower mark down to −8.0 eV, so that isn't given as a value.", "Part of Sn 5p lies far down, among the s bands, which pull its lower mark down to −8.4 eV, so that isn't given as a value.", "Within 1.5 eV of the Fermi level the density of states, per eV and atom and averaged over about 0.1 eV, is highest (1.09) at +0.65 eV. Within 1.5 eV of the Fermi level it is lowest (0.28) at −1.45 eV.", "The remaining notes are on the crystal's structure and ground state.", "The magnetic order is undecided, since the lowest states are too close to rank with confidence. Only some starts reach its moments, and DFT often gives such a metal moments that the real one lacks, so this one's may not be real."]}, "run_times": {"this_property": ["Our DFT code, r²SCAN single point with density of states, 2 runs (16 atoms, 1,728-point k-mesh for the density of states, spin-polarised): 54 s (507 k-points) and 84 s (1,083 k-points) on 16 vCPUs (AMD EPYC)."]}}